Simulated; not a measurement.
{"formula": "Ti4ZnBi", "space_group": "Cmmm", "property": "magnetic moments under pressure", "method": {"name": "r²SCAN, from cells of slightly less and more volume with the shape and atoms relaxed, at 0 K", "program": "dft", "known_error": "In our tests of r²SCAN on three strongly magnetic metals, the net moment's fall with pressure was within 12% of the measured one in two of them, but three times too small in YFe₂, and in 29 crystals whose d ln m/d ln V was 1 or more, another meta-GGA found no magnetic order in half, and typically differed by a factor of two in the rest."}, "notes": ["The values leave out spin–orbit coupling."], "caution": "The crystal's structure or ground state is in some doubt; see the notes after the results.", "values": {"log_moment_slope_with_log_volume": 3.13, "hydrostatic_bulk_modulus_GPa": 103}, "structure": {"cell": {"a": 4.838, "b": 9.448, "c": 4.695}, "sites": [["Ti", "4i", 0, 0.324, 0], ["Ti", "4j", 0, 0.1692, 0.5], ["Zn", "2a", 0, 0, 0], ["Bi", "2c", 0.5, 0, 0.5]], "relaxed_in": "r²SCAN", "starting_structure": "a calculated one from the Alexandria database"}, "ground_state": {"method": "r²SCAN", "program": "dft", "energy_above_hull_meV_per_atom": 75, "magnetic_order": "antiferromagnetic"}, "notes_on_the_results": {"notes": ["With 2% less and more volume (steps of 0.02 in ln V), and the shape and atoms relaxed, in the same magnetic order, the pressure changes by +2.16 and −1.97 GPa, which is a bulk modulus of 103 GPa. Each 1% of volume changes a by 0.37%, b by 0.43% and c by 0.20%.", "The integral of the spin density's size, which is 0.55 μB per atom, changes by −6.39% when squeezed and by +6.13% when stretched, so d ln m/d ln V is 3.13.", "The remaining notes are on the crystal's structure and ground state.", "Only some starts reach its moments, and DFT often gives such a metal moments that the real one lacks, so this one's may not be real."]}, "run_times": {"this_property": ["r²SCAN relaxation in a fixed cell, 8 runs (6 atoms, 900 k-points, spin-polarised): from 12 s (1 step) to 59 s (3 steps) on 16 vCPUs, summing to 4.4 min."]}}